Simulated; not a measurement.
{"formula": "LaCo2Cu", "space_group": "R-3m", "property": "optical response and colour of a metal", "method": {"name": "r²SCAN", "program": "dft", "known_error": "In our tests on 21 metals, its reflectance near 633 nm missed the measured one by 4 percentage points in the median, but by 19 to 28 in copper, TiN and AuAl₂, and in an earlier test by 38 in VN."}, "notes": ["The spectrum is that of independent particles, without local fields or spin–orbit coupling. The free electrons' damping isn't calculated, but taken as 0.1 eV. The transitions between bands are smeared by 0.1 eV, and their lifetimes, which would smooth peaks and dips, are left out.", "A reflectance is a flat surface's at normal incidence, and the colour is that of its mirror reflection in daylight. They and ε are means over polarisations. The film is free-standing and has that mean ε, and the sunlight is AM1.5G. The sphere is far smaller than the wavelength, and a value for a range is a mean over photon energy.", "r²SCAN puts the filled d bands of Cu too high, so any transitions from them begin too low, in a true metal by some tenths of an eV. These are the figures of the magnetic order that is given, and can change much with that order. The plasma energy and colour can be far off if the moments are false. r²SCAN misplaces the f levels of La, so the transitions from or to them are unreliable.", "The lowest plasmon is taken as the first energy at which ε₁ rises through zero with an ε₂ under 2, or under 5 if that zero is sharp. The strongest peak of energy loss can lie far higher. Over 8 eV ε₁ often grazes zero, so the plasmon can be many eV wide, and another zero could have counted. Its energy hasn't been tested against measurement.", "The remaining notes are on the crystal's structure and ground state.", "r²SCAN puts the magnetic metals Cr, Fe and Co too low in energy beside many of their compounds, so one that has been made can seem unstable, most of all where that element is among its competing phases.", "r²SCAN can give a metal moments that are too large, or that the real one lacks, and can choose the wrong order."], "structure": {"cell": {"a": 4.144, "c": 14.759}, "sites": [["La", "3a", 0, 0, 0], ["Co", "6c", 0, 0, 0.1808], ["Cu", "3b", 0, 0, 0.5]], "relaxed_in": "r²SCAN", "starting_structure": "a calculated one from the Alexandria database"}, "values": {"unscreened_plasma_energy_of_free_electrons_eV": 3.31, "least_unscreened_plasma_energy_over_polarisations_eV": 2.46, "polarisation_of_plasmon_and_onset": "across c", "lowest_plasmon_eV": 9.66, "interband_onset_eV": null, "reflectance_percent": {"450 nm": 53, "550 nm": 59, "633 nm": 57, "650 nm": 57}, "permittivity_at_633_nm": {"ε1": -2.1, "ε2": 21}, "interband_ε2": {"0.5 eV": 71, "0.75 eV": 43, "1 eV": 33, "1.25 eV": 35, "1.5 eV": 29, "2 eV": 21, "3 eV": 12, "5 eV": 5.9}, "plasmonic_quality_−ε1/ε2_at_633_nm": 0.1, "colour_CIELAB": {"L*": 81, "a*": -2, "b*": 4, "C*": 5}, "sunlight_absorbed_by_an_opaque_piece_percent": 40, "daylight_through_a_10_nm_film_percent": 24, "width_of_hyperbolic_range_eV": 0.0, "absorption_of_a_small_sphere_in_water_um2_per_um3": {"400 to 700 nm": 17, "700 to 1350 nm": 4.6}, "mean_interband_ε2_from_800_to_2500_nm": 38}, "ground_state": {"method": "r²SCAN", "program": "dft", "energy_above_hull_meV_per_atom": 121, "magnetic_order": "antiferromagnetic"}, "notes_on_the_results": {"notes": ["The free electrons' plasma energy is 3.31 eV (3.7 across c and 2.5 along c). The plasmon is given for light polarised across c, where the crystal conducts best. That polarisation's ε₁ first rises through zero at 8.17 eV, but with an ε₂ of 2.2 that is too damped to count as a plasmon. With such a loss a zero counts only if its width is under a fifth of its energy, and this one's width is more than that energy. The lowest zero that is sharp, or has little loss, is the plasmon at 9.66 eV.", "For light polarised across c, the ε₂ of the transitions between bands is already over 1 at 0.3 eV, the lowest energy that is looked at, so no onset is given. A clear window, in which it stays under 1 just above the plasmon, is looked for only where the plasmon lies under 5 eV.", "At 633 nm, by axis, ε is −5.1 + 19i across c and 3.8 + 24i along c. Depending on the polarisation, it reflects 59% across c and 54% along c, a contrast of 5 points.", "The absorption of a small sphere of it in water has no strong, clear peak between 0.5 and 5 eV, but rises to 94 μm² per μm³ by 5 eV. The sphere's plasmon needs ε₁ near −3.5 and a small ε₂.", "From 0.61 eV to 2.15 eV, ε₁ is negative for one polarisation and positive for another, and that is the widest of several such stretches. But to count as hyperbolic it has to be larger in size than ε₂ in both, and no such range is 0.05 eV wide. Within that stretch it comes nearest at 1.43 eV, where ε is −14 + 33i across c and 12 + 29i along c."]}, "run_times": {"this_property": ["r²SCAN single point with independent-particle optics (8 atoms, 2,000 k-points, 153 bands, k·p interpolation between the k-points, spin-polarised): 3.7 min on 16 vCPUs (Intel Xeon)."]}}